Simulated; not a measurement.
{"formula": "Ca6SbSe4", "space_group": "Cmcm", "property": "band gap", "method": {"name": "HSE06, without phonons or spin–orbit coupling", "program": "dft", "known_error": "We have no test on such magnets, and in our tests on 44 magnetic insulators of 3d metals HSE06 missed the measured gap by 0.7 eV on average."}, "notes": ["The least direct gap is taken within one spin.", "HSE06's band edges were sought on its k-mesh, at points where the ground state's bands lie at or near their edges, and where its own levels pointed to a narrower gap. So a place that symmetry doesn't fix is usually taken from those bands, and is only rough.", "HSE06 with spin–orbit coupling isn't set up here for magnets.", "Spin–orbit coupling, which is left out, may change this gap.", "Coordinates of k are in the reciprocal axes of the conventional cell.", "The remaining notes are on the crystal's structure and ground state.", "r²SCAN+rVV10 can give a metal moments that are too large, or that the real one lacks, and can choose the wrong order."], "caution": "The crystal's structure or ground state is in some doubt; see the notes after the results.", "values": {"band_gap_eV": 0.16, "gap_type": "between opposite spins", "valence_top_at": "near k = (0.08, 1, 0)", "conduction_bottom_at": "zone-boundary point k = (0, 1, 0)", "least_direct_gap_eV": 0.31, "least_direct_gap_at": "zone-boundary point k = (0, 1, 0)", "band_gap_with_spin_orbit_eV": null}, "structure": {"cell": {"a": 4.252, "b": 13.724, "c": 21.015}, "sites": [["Ca", "4a", 0, 0, 0], ["Ca", "4c", 0, 0.1681, 0.25], ["Ca", "8f", 0, 0.2707, 0.5873], ["Ca", "8f", 0, 0.4563, 0.1664], ["Sb", "4c", 0, 0.8357, 0.25], ["Se", "8f", 0, 0.0926, 0.1228], ["Se", "8f", 0, 0.3622, 0.0426]], "relaxed_in": "r²SCAN+rVV10", "starting_structure": "a calculated one from the Alexandria database"}, "ground_state": {"method": "r²SCAN+rVV10", "program": "dft", "energy_above_hull_meV_per_atom": 52, "band_gap_eV": 0.0, "band_gap_with_spin_orbit_eV": 0.0, "magnetic_order": "ferromagnetic", "kind_of_order_is_decided_in_this_method": false}, "notes_on_the_results": {"notes": ["The valence top is in the majority spin, and the conduction bottom in the other.", "At their nearest, the two edges' k-points lie 0.12 Å⁻¹ apart.", "The remaining notes are on the crystal's structure and ground state.", "The magnetic order is undecided, since a rougher run with opposed spins, which are slight within the atomic spheres, ended near or below parallel spins and wasn't followed up.", "The ground state's bands, in r²SCAN+rVV10, touch or overlap only slightly, and that functional can close a real gap."]}, "run_times": {"this_property": ["HSE06 single point with band energies, 3 runs (22 atoms, 20 k-points, bands at 4 k-points, spin-polarised): 57 s to 2.5 min each on 32 vCPUs, summing to 5.8 min."]}}